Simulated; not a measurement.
{"reaction": "TiCl2(OH)2 → TiCl(OH)2 + Cl", "what": "Loss of Cl from dichlorodihydroxotitanium as a radical, in the gas", "ligands": {"OH": "hydroxo"}, "about": "Each species is calculated as one uncharged molecule in vacuum, in its lowest form found, whatever its form in a real solid, liquid or vapour. Molecules are chosen to fill series, and some have never been made.", "series": ["Loss of Cl from MCl2(OH)2 as a radical, in the gas", "Loss of X from Ti(OH)2X2 as a radical, in the gas", "Loss of Cl from TiCl2Z2 as a radical, in the gas", "Loss of Cl from TiClₙ(OH)₄₋ₙ as a radical, in the gas"], "method": {"program": "The DFT code, in Gaussian basis sets, with all electrons and scalar relativity (X2C).", "structures": "Shapes, conformers and spins were searched with the learned potential OrbMol-v2. The lowest few of each spin were then relaxed in PBE0-D3(BJ), which also gave the harmonic vibrations. That used x2c-TZVPPall on C and H, and the energies' basis on other atoms.", "energies": "Single points on those structures, each with a search for lower electronic states, in x2c-TZVPPall (quadruple zeta from K on) with added diffuse functions, and with no counterpoise correction. Open shells are unrestricted, and so is a singlet where that lowers it. Each species has the spin that is lowest in ωB97M-V, which is the main method. ωB97M(2) is a double hybrid. Its second-order term can fail badly for a partly filled d shell, above all in the first row.", "CCSD(T)": "On restricted Hartree–Fock orbitals, in x2c-TZVPPall, plus MP2's change on going to x2c-QZVPPall with added diffuse functions. Hf to Hg instead have cc-pwCVTZ-PP and cc-pwCVQZ-PP, with core potentials. The valence is correlated, with any shells just under it, and the rest is frozen. It isn't extrapolated to a complete basis.", "thermal_terms": "An ideal gas at 1 bar, of rigid rotors with PBE0-D3(BJ)'s unscaled harmonic vibrations. The entropy of modes under about 100 cm⁻¹ is damped by Grimme's formula. Only one conformer counts, so entropies and free energies of floppy molecules are rough. All the methods share these terms, and the spin–orbit shift.", "charges_and_bond_orders": "Intrinsic charges and spin populations come from the DFT code's own form of intrinsic atomic orbitals, and bond orders are Wiberg–Mayer indices in similar orbitals.", "spin_orbit_coupling": "Only degenerate radicals' first-order lowering is counted, from their PBE0 orbitals, or for a free atom from the DFT code's built-in PBE atom."}, "check_against_measurements": "On 30 measured transition metals' bond enthalpies (nearly all to F, Cl or methyl, and none of them to Zr or Hf), ωB97M-V is off by a mean of 18 kJ/mol (4.8%), and passes the marks that were set beforehand. Its changes between like molecules are 23% off, and 47 of the 49 clear ones have the right sign. The other methods' mean errors are PBE0-D3(BJ) 3.7%, r²SCAN-D4 6.2%, ωB97M(2) 5.3%, CCSD(T) 3.8% on 25. CCSD(T)'s leaves out 1 case with a free Cu atom or opposed spins, withheld by a rule made after this check showed that such values can be far off.", "check_of_the_search": "Of 139 random reactions that were searched again, with 2.5 times the effort and other random starts, 0 of 263 species and 2 of 32 saddles came out over 4 kJ/mol lower. The largest fall in a barrier was 41 kJ/mol (13%). The reaction enthalpies moved by a mean of 0.1 kJ/mol (0.04%). That leaves out 1 whose repeat hadn't ended.", "products_less_reactants": {"enthalpy_at_298_K_kJ_per_mol": {"ωB97M-V": 377.0, "PBE0-D3(BJ)": 390.6, "r²SCAN-D4": 423.5, "ωB97M(2)": 392.3, "CCSD(T)": 389.7}, "agreement": "The 5 values agree on its sign. They span 46 kJ/mol, or 12% of ωB97M-V's.", "its_parts_kJ_per_mol": {"ωB97M-V electronic energy": 383.0, "spin–orbit shift": -3.7, "PBE0-D3(BJ) zero-point energy": -5.1, "heating to 298 K": 2.7}, "PBE0-D3(BJ)_entropy_at_298_K_J_per_mol_K": 139, "ωB97M-V_Gibbs_energy_at_1_bar_kJ_per_mol": {"298 K": 336, "500 K": 307, "700 K": 279}, "D3(BJ)_dispersion's_part_of_PBE0's_value_kJ_per_mol": 7.2}, "the_broken_bond_in_PBE0-D3(BJ)": {"ligand": "Cl", "distances_Å": {"Ti–Cl": 2.2}, "bond_order": 0.96, "relaxed_force_constant_N_per_m": 239, "ligand's_intrinsic_charge_e": -0.39, "ligand's_Bader_charge_e": -0.59, "electronic_energy_to_part_the_unrelaxed_fragments_kJ_per_mol": 440, "their_relaxation_afterwards_kJ_per_mol": {"the rest": -43, "the ligand": 0}}, "ceilings_on_the_rate": {"method": "A rough ceiling, as no path was searched: the equilibrium constant, times the rate at which the two products would rejoin if every collision of hard spheres 5 Å across did so, and at most kT/h. A barrier to rejoining, a change of spin or the need to line up makes the real rate lower, perhaps by powers of ten. It's the forward rate alone, in the high-pressure limit, so a small molecule at a reactor's pressure can be far slower, and a surface far faster. The rates aren't checked against measurements, and an error of 10 kJ/mol changes one 8-fold at 300 °C. The methods share their entropies, whose error can be tenfold too, and isn't in the spread.", "200 °C": {"log10_of_the_rate_per_s": {"ωB97M-V": -24.5, "PBE0-D3(BJ)": -26.0, "r²SCAN-D4": -29.6, "ωB97M(2)": -26.2, "CCSD(T)": -25.9}, "spread_across_methods_in_powers_of_ten": 5.1, "in_ωB97M-V": {"set_by": "the products' parting", "ΔH_kJ_per_mol": 377, "log10_of_the_prefactor_of_exp(−ΔH/RT)_per_s": 17.2}}, "300 °C": {"log10_of_the_rate_per_s": {"ωB97M-V": -17.2, "PBE0-D3(BJ)": -18.5, "r²SCAN-D4": -21.5, "ωB97M(2)": -18.6, "CCSD(T)": -18.4}, "spread_across_methods_in_powers_of_ten": 4.2, "in_ωB97M-V": {"set_by": "the products' parting", "ΔH_kJ_per_mol": 377, "log10_of_the_prefactor_of_exp(−ΔH/RT)_per_s": 17.1}}, "400 °C": {"log10_of_the_rate_per_s": {"ωB97M-V": -12.2, "PBE0-D3(BJ)": -13.2, "r²SCAN-D4": -15.8, "ωB97M(2)": -13.3, "CCSD(T)": -13.1}, "spread_across_methods_in_powers_of_ten": 3.6, "in_ωB97M-V": {"set_by": "the products' parting", "ΔH_kJ_per_mol": 377, "log10_of_the_prefactor_of_exp(−ΔH/RT)_per_s": 17.1}}}, "species": [{"species": "TiCl2(OH)2", "name": "dichlorodihydroxotitanium", "formula": "H2Cl2O2Ti", "spin": "singlet", "starts_relaxed": {"by the learned potential": 32, "by DFT, until clearly higher": 4}, "in_PBE0-D3(BJ)": {"bonds_to_the_centre": [{"ligand": "Cl", "count": 2, "distances_Å": {"Ti–Cl": 2.2}, "bond_order": 0.96, "relaxed_force_constant_N_per_m": 239, "ligand's_intrinsic_charge_e": -0.39}, {"ligand": "OH", "count": 2, "distances_Å": {"Ti–O": 1.769}, "bond_order": 1.1, "relaxed_force_constant_N_per_m": 395, "ligand's_intrinsic_charge_e": -0.31}], "angles_degrees": {"Cl–Ti–Cl": [109], "Cl–Ti–O": [109, 110], "O–Ti–O": [109]}, "centre's_charge_e": {"intrinsic": 1.4, "Bader": 2.23}, "dipole_moment_D": 3.15, "highest_filled_level_eV": -8.98, "orbital_gap_eV": 6.27, "zero_point_energy_kJ_per_mol": 73.9, "entropy_at_298_K_J_per_mol_K": 380, "strongest_harmonic_infrared_bands_[cm⁻¹,km/mol]": [[492, 204], [790, 173], [820, 196], [3928, 287], [3944, 269]], "atoms_Å": "Ti 0.000 0.000 0.000; Cl -2.046 -0.037 -0.807; Cl 0.100 1.462 1.641; O 0.455 -1.607 0.584; H 1.155 -2.215 0.341; O 1.115 0.483 -1.274; H 1.272 1.221 -1.862"}}, {"species": "TiCl(OH)2", "name": "chlorodihydroxotitanium", "formula": "H2ClO2Ti", "spin": "doublet", "⟨S²⟩_in_ωB97M-V": 0.752, "starts_relaxed": {"by the learned potential": 32, "by DFT, until clearly higher": 5}, "in_PBE0-D3(BJ)": {"bonds_to_the_centre": [{"ligand": "Cl", "count": 1, "distances_Å": {"Ti–Cl": 2.233}, "bond_order": 0.85, "relaxed_force_constant_N_per_m": 216, "ligand's_intrinsic_charge_e": -0.49}, {"ligand": "OH", "count": 2, "distances_Å": {"Ti–O": 1.779}, "bond_order": 1.03, "relaxed_force_constant_N_per_m": 367, "ligand's_intrinsic_charge_e": -0.4}], "angles_degrees": {"Cl–Ti–O": [119, 120], "O–Ti–O": [121]}, "centre's_charge_e": {"intrinsic": 1.3, "Bader": 1.92}, "centre's_intrinsic_spin_population": 1.06, "dipole_moment_D": 3.24, "highest_filled_level_eV": -6.35, "orbital_gap_eV": 4.59, "zero_point_energy_kJ_per_mol": 68.8, "entropy_at_298_K_J_per_mol_K": 354, "strongest_harmonic_infrared_bands_[cm⁻¹,km/mol]": [[350, 202], [755, 156], [804, 275], [3985, 274], [3995, 218]], "atoms_Å": "Ti 0.000 0.000 0.000; Cl -0.146 -2.177 0.475; O 0.940 0.554 -1.405; H 1.488 0.550 -2.184; O -0.839 1.177 1.052; H -1.069 2.075 1.276"}}, {"species": "Cl", "name": "chlorine atom", "formula": "Cl", "smiles": "[Cl]", "spin": "doublet", "⟨S²⟩_in_ωB97M-V": 0.752}], "run_times": ["search over shapes, conformers and spins, with the learned potential OrbMol-v2, 2 runs (6 to 7 atoms): 49 to 60 s each on 4 vCPUs (AMD EPYC).", "PBE0-D3(BJ) relaxations and vibrations, in the DFT code, 3 runs (1 to 7 atoms): 5 to 770 s each on 4 vCPUs (AMD EPYC, Intel Xeon).", "single points in four functionals, with PBE0's charges and bond orders, in the DFT code, 3 runs (1 to 7 atoms): 7 to 121 s each on 4 vCPUs (AMD EPYC, Intel Xeon).", "CCSD(T) in a triple-zeta basis, and MP2 in a quadruple-zeta one, in the DFT code, 2 runs (6 to 7 atoms): 43 to 182 s each on 8 vCPUs (AMD EPYC).", "CCSD(T) in a triple-zeta basis, and MP2 in a quadruple-zeta one, in the DFT code (1 atoms): 4 s on 4 vCPUs (AMD EPYC).", "PBE0-D3(BJ) single points of the two unrelaxed fragments, in the DFT code (6 atoms): 13 s on 4 vCPUs (AMD EPYC)."]}